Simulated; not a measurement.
{"formula": "BaMoON2", "space_group": "C222_1", "property": "refractive index and optical absorption", "method": {"name": "r²SCAN by independent particles, moved to HSE06's gap, without excitons, local fields, phonons or spin–orbit coupling", "program": "dft", "known_error": "In our tests on 54 crystals with direct gaps over 1.2 eV, it missed the refractive index measured below the gap by 3% on average, while Abbe numbers were about a quarter too high, and absorption near the edge was often only half the measured."}, "notes": ["The onsets share the error of HSE06's gap. In our tests on 150 semiconductors to which it gave 1 to 4 eV, HSE06 missed the measured gap by 0.3 eV on average, and was up to about 1 eV too narrow in ionic ones.", "The remaining notes are on the crystal's structure and ground state.", "The gap in r²SCAN is typically 20 to 30% too narrow, by our tests."], "caution": "Some of these results are doubtful; see the notes after them.", "structure": {"cell": {"a": 5.992, "b": 10.04, "c": 14.326}, "sites": [["Ba", "4b", 0, 0.0014, 0.25], ["Ba", "8c", 0.0352, 0.3357, 0.396], ["Mo", "4a", 0.9272, 0, 0], ["Mo", "8c", 0.0476, 0.3251, 0.6452], ["O", "4b", 0, 0.5289, 0.25], ["O", "8c", 0.228, 0.2495, 0.7445], ["N", "8c", 0.0059, 0.1667, 0.581], ["N", "8c", 0.2416, 0.4214, 0.9179], ["N", "8c", 0.2457, 0.0904, 0.0817]], "relaxed_in": "r²SCAN", "starting_structure": "a guess, made by putting other elements into another crystal's structure, and relaxing or resizing it with learned potentials"}, "values": {"refractive_index_at_long_wavelengths": 2.8, "electronic_permittivity": 7.86, "refractive_index_at_589_nm": 3.23, "refractive_index_at_589_nm_by_polarisation": {"along a": 2.93, "along b": 3.63, "along c": 3.1}, "birefringence_at_long_wavelengths": 0.346, "birefringence_at_589_nm": 0.705, "abbe_number": null, "onset_of_direct_absorption_at_1_per_μm_eV": 2.09, "onset_above_band_gap_eV": 0.23, "onset_of_direct_absorption_at_10_per_μm_eV": 2.71, "direct_absorption_at_589_nm_per_μm": 1.1, "efficiency_of_an_ideal_solar_cell_0.5_μm_thick_by_direct_absorption_percent": 18.9}, "ground_state": {"method": "r²SCAN", "program": "dft", "energy_above_hull_meV_per_atom": 0, "magnetic_order": "none"}, "notes_on_the_results": {"notes": ["Every transition is moved up by 0.64 eV, which makes the least direct gap 1.86 eV, as in HSE06. That is also its band gap.", "The transition across r²SCAN's least direct gap, at Γ, is weak: its Kane energy 2|p|²/m is 0.01 eV, as a mean over polarisations (0.00 along a, 0.00 along b and 0.04 along c). The first transition at that point whose mean Kane energy is 1 eV or more lies 1.45 eV higher.", "Some polarisation reaches 1 per μm at 2.03 eV, and at 2.32 eV all of them do, a spread of 0.29 eV. By axis, it is first reached at 2.16 eV along a, 2.03 eV along b and 2.32 eV along c.", "Up to 9 eV, the mean ε₂, smoothed, has peaks of 10 at 4.6 eV and 6.3 at 8.0 eV.", "Light of 589 nm lies above the direct gap, so the index there is the real part of a complex one, which we haven't tested and which can change fast with the wavelength. The mean index rises by 0.2128 from 656 to 486 nm, for an Abbe number of 10.5, which doesn't count, since the crystal absorbs at or near those wavelengths.", "Sunlight (AM1.5G) offers 18.0 mA/cm² above the band gap of 1.86 eV, of which a film 500 nm thick on a mirror, with no reflection at its front, absorbs 13.3. With only the radiative loss of a perfect absorber with that gap, a film's efficiency would be 18.9%."]}, "run_times": {"this_property": ["HSE06 single point with band energies (30 atoms, 42 k-points, bands at 5 k-points): 1.8 min on 32 vCPUs (AMD EPYC).", "r²SCAN single point with independent-particle optics, 2 runs (30 atoms, 42 k-points): 88 s (1 k-point for the optics, 99 empty bands) and 26 min (152 empty bands) on 4 vCPUs (AMD EPYC).", "Together these used 2.8 vCPU-hours."]}}